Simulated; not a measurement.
{"formula": "Pd6CuZn2", "space_group": "P4_2/mnm", "property": "relaxed structure and formation energy", "method": {"name": "r²SCAN", "program": "dft", "known_error": "On alloys and other crystals with few anions or none in our tests, it missed measured formation enthalpies by 0.05 eV per atom and volumes by 1.5% on average. Its competing phases and elements may have used any of our builds. Put on one zero, their energies agreed within 0.13 meV per atom in nine of ten, but about one magnetic run in fifty ended in another state."}, "notes": ["A learned potential took the relaxation's first steps, and DFT finished it. No distortion of lower symmetry was looked for, except any that an order of spins or orbitals brings, so the crystal may be unstable against one.", "The hull is built from a list of measured and predicted phases of these elements, in the same method. Most of those were relaxed by a learned potential and then loosely by DFT, which in a few left the potential's cell as it was.", "In our tests the cohesive energies of 22 transition metals missed by 0.4 eV per atom on average, and a compound carries its elements' errors in proportion.", "The states at the Fermi level are averaged over about 0.1 eV.", "A label such as Pd1 counts that element's sites, in the structure's order.", "The formation energy is relative to fcc Pd (ferromagnetic in r²SCAN, unlike the real metal; the moments lower that metal by about 10 meV per Pd atom), fcc Cu and hcp Zn.", "Our list of phases has no other structure of this formula, so none was compared."], "structure": {"cell": {"a": 7.914, "c": 4.064}, "sites": [["Pd", "4f", 0.3653, 0.3653, 0], ["Pd", "8i", 0.0221, 0.3257, 0], ["Cu", "2a", 0, 0, 0], ["Zn", "4g", 0.3074, 0.6926, 0]], "relaxed_in": "r²SCAN", "before_relaxation": {"source": "a calculated one from the Open Quantum Materials Database", "space_group": "P4_2/mnm", "cell": {"a": 8.01, "c": 4.108}, "sites": [["Pd", "4f", 0.3646, 0.3646, 0], ["Pd", "8i", 0.0216, 0.3264, 0], ["Cu", "2a", 0, 0, 0], ["Zn", "4g", 0.3079, 0.6921, 0]]}}, "values": {"formation_energy_eV_per_atom": -0.355, "energy_above_hull_meV_per_atom": 0, "cohesive_energy_eV_per_atom": 3.85, "band_gap_eV": 0.0, "states_at_fermi_level_per_eV_per_atom": 0.21, "unenhanced_sommerfeld_coefficient_mJ_per_K2_per_mol_of_atoms": 0.5, "density_g_per_cm3": 10.86, "volume_Å3_per_atom": 14.14, "magnetic_order": "none", "dimensions_of_bonding": 3, "is_polar": false, "nearest_neighbours_Å": {"Pd–Cu": 2.53, "Pd–Zn": 2.61}, "neighbours": {"Pd1": "2 Cu at 2.53 Å, 4 Zn (2 at 2.63 and 2 at 2.80 Å) and 7 Pd (2 at 2.73, 4 at 2.82 and 1 at 3.01 Å)", "Pd2": "1 Cu at 2.58 Å, 3 Zn (1 at 2.61 and 2 at 2.66 Å) and 8 Pd at 2.73 to 2.83 Å [cuboctahedron]", "Cu": "8 Pd (4 at 2.53 and 4 at 2.58 Å) and 4 Zn at 2.96 Å [distorted cuboctahedron]", "Zn": "10 Pd at 2.61 to 2.80 Å and 2 Cu at 2.96 Å [cuboctahedron]"}, "lowest_mixture_of_other_formulas": [{"formula": "Pd2Zn", "space_group": "Pnma", "share_of_atoms": 0.417, "formation_energy_eV_per_atom": -0.48, "structure_is_from": "the Materials Project"}, {"formula": "Pd3Cu2Zn", "space_group": "P-3m1", "share_of_atoms": 0.333, "formation_energy_eV_per_atom": -0.336, "structure_is_by_analogy": true}, {"formula": "Pd8Zn", "space_group": "I4/mmm", "share_of_atoms": 0.25, "formation_energy_eV_per_atom": -0.166, "structure_is_from": "OQMD"}], "energy_above_that_mixture_meV_per_atom": -2}, "notes_on_the_results": {"notes": ["The relaxed crystal is itself among the listed phases, one from OQMD.", "No lower state came from starting with parallel spins."]}, "run_times": {"relaxation_and_ground_state": ["The learned potential PET-MAD, first guess at the structure, which DFT may not use (18 atoms): 10 s on 4 vCPUs (Intel Xeon).", "r²SCAN single point, 5 runs (18 atoms): from 20 s (160 k-points, light settings) to 36 s (350 k-points) on 4 vCPUs, summing to 2.4 min.", "r²SCAN relaxation (18 atoms, 160 k-points, 5 steps): 40 s on 4 vCPUs (AMD EPYC).", "r²SCAN single point with band energies (18 atoms, 180 k-points, bands at 108 k-points): 13 s on 16 vCPUs (AMD EPYC).", "Together these used 16 vCPU-minutes."]}}